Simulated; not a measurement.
{"formula": "BaCo2Sn4O11", "space_group": "C2/c", "property": "electric field gradients and quadrupole couplings", "method": {"name": "r²SCAN+U (U = 2.3 eV on Co)", "program": "dft", "known_error": "In our tests on 74 crystals, none a known magnet or with a U, 83 quadrupole couplings lay typically 10% from the measured ones, but small ones can be far off, and in four salts with nearly degenerate d orbitals Fe's Mössbauer splittings were mostly 1.6 to 3 times too large."}, "notes": ["The gradients are for atoms at rest. Vzz is the tensor's principal value of largest size. A coupling is the size of eQVzz/h, for the isotope's tabulated quadrupole moment Q (Stone, IAEA, INDC(NDS)-0833, 2021). A site's number counts its element's sites in the structure's order.", "Spin–orbit coupling is left out, which can move the gradients at and beside Sn. In our tests it moved some heavy elements' by next to nothing, and Bi's in Bi₂Se₃ by over half.", "The gradients are those of the magnetic state, whose order, uneven filling of the orbitals or slight distortion can give a site a gradient or an asymmetry that the structure's symmetry forbids. Where it makes a site's atoms differ, the largest is given. An NQR line leaves out the hyperfine field of that order, which would split it.", "The remaining notes are on the crystal's structure and ground state.", "In our tests on oxides, the gap in r²SCAN with a U missed measured ones by 0.5 eV on average, and was about as often too wide as too narrow.", "r²SCAN+U can choose the wrong magnetic order, or give one to a crystal that really has none."], "caution": "Some of these results are doubtful; see the notes after them.", "values": {"sites": {"Ba": {"Vzz_1e21_V_per_m2": -7.48, "asymmetry": 0.01, "isotope": "137Ba", "quadrupole_coupling_size_MHz": 42.7, "highest_NQR_line_MHz": 21.4}, "Co1": {"Vzz_1e21_V_per_m2": 10.5, "asymmetry": 0.91, "Vzz_axis": "at 53° to its shortest bond (to O)", "isotope": "59Co", "quadrupole_coupling_size_MHz": 106, "highest_NQR_line_MHz": 20.8}, "Co2": {"Vzz_1e21_V_per_m2": -14.7, "asymmetry": 0.03, "Vzz_axis": "along c", "isotope": "59Co", "quadrupole_coupling_size_MHz": 150, "highest_NQR_line_MHz": 32.0}, "Sn1": {"Vzz_1e21_V_per_m2": 7.9, "asymmetry": 0.31}, "Sn2": {"Vzz_1e21_V_per_m2": 8.71, "asymmetry": 0.32}, "Sn3": {"Vzz_1e21_V_per_m2": 4.19, "asymmetry": 0.45}, "O1": {"Vzz_1e21_V_per_m2": -5.82, "asymmetry": 0.67, "isotope": "17O", "quadrupole_coupling_size_MHz": 3.6, "highest_NQR_line_MHz": 1.01}, "O2": {"Vzz_1e21_V_per_m2": 7.61, "asymmetry": 0.76, "isotope": "17O", "quadrupole_coupling_size_MHz": 4.71, "highest_NQR_line_MHz": 1.3}, "O3": {"Vzz_1e21_V_per_m2": -4.57, "asymmetry": 0.39, "isotope": "17O", "quadrupole_coupling_size_MHz": 2.83, "highest_NQR_line_MHz": 0.826}, "O4": {"Vzz_1e21_V_per_m2": -5.59, "asymmetry": 0.72, "isotope": "17O", "quadrupole_coupling_size_MHz": 3.46, "highest_NQR_line_MHz": 0.959}, "O5": {"Vzz_1e21_V_per_m2": 7.58, "asymmetry": 0.78, "isotope": "17O", "quadrupole_coupling_size_MHz": 4.69, "highest_NQR_line_MHz": 1.29}, "O6": {"Vzz_1e21_V_per_m2": -7.31, "asymmetry": 0.62, "isotope": "17O", "quadrupole_coupling_size_MHz": 4.52, "highest_NQR_line_MHz": 1.27}}}, "structure": {"cell": {"a": 6.079, "b": 10.611, "c": 14.092, "beta": 89.94}, "sites": [["Ba", "4e", 0, 0.1681, 0.25], ["Co", "4c", 0.25, 0.25, 0], ["Co", "4e", 0, 0.8317, 0.25], ["Sn", "4a", 0, 0, 0], ["Sn", "4d", 0.25, 0.25, 0.5], ["Sn", "8f", 0.0079, 0.4971, 0.3538], ["O", "4e", 0, 0.6449, 0.25], ["O", "8f", 0.0042, 0.3262, 0.4188], ["O", "8f", 0.0083, 0.1636, 0.5773], ["O", "8f", 0.2209, 0.425, 0.2472], ["O", "8f", 0.2369, 0.0849, 0.0815], ["O", "8f", 0.2425, 0.0862, 0.4173]], "relaxed_in": "r²SCAN+U (U = 2.3 eV on Co)", "starting_structure": "a calculated one from the Materials Project"}, "ground_state": {"method": "r²SCAN+U", "program": "dft", "energy_above_hull_meV_per_atom": 0, "magnetic_order": "antiferromagnetic"}, "notes_on_the_results": {"notes": ["By Löwdin's projections, Co1's d orbitals hold 7.24 electrons, and dxy + dx²−y² − (dxz + dyz)/2 − dz² is +0.37, with z along the axis of Vzz; Co2's d orbitals hold 7.26 electrons, and dxy + dx²−y² − (dxz + dyz)/2 − dz² is −0.81, with z along the axis of Vzz. These counts move charge from anions to cations, so they compare only between sites with like neighbours, and to about 0.03 electron. A positive imbalance makes Vzz more positive, but uneven p orbitals, which aren't counted, often outweigh it.", "Where the asymmetry is near 1, Vzz's sign and axis say little.", "The remaining notes are on the crystal's structure and ground state.", "The electrons with a U may settle in several states, and this is the lowest that a search found in this cell."]}, "run_times": {"this_property": ["r²SCAN+U single point with electric field gradients (72 atoms, 54 k-points, spin-polarised): 12 min on 16 vCPUs (AMD EPYC).", "r²SCAN+U single point (72 atoms, 54 k-points, spin-polarised): 16 min on 16 vCPUs (AMD EPYC).", "Together these used 7.4 vCPU-hours."]}}